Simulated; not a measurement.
{"conductor": "Ru (hcp)", "boundary": "(21-31) twin boundary", "disorientation_deg": 32, "guest": "Mo", "series": ["The resistance that guests add to the (21-31) twin boundary of Ru (hcp)", "The resistance that Mo adds to conductors' grain boundaries"], "method": "Landauer transmission at zero bias between two semi-infinite perfect crystals, from plane-wave PAW DFT in our DFT code, in r²SCAN, PBEsol and LAK (the meta-GGA of Lebeda, Aschebrock and Kümmel), all on one structure. The junction's potential comes from a slab of 108 atoms, with about 15 Å or more of each crystal, k-points that span 38 Å or more, a Gaussian smearing of 0.1 eV and no search for lower electronic states. Each crystal's potential comes from a bulk run of its own. The plane waves fade out smoothly around 450 eV in r²SCAN, 360 eV in PBEsol and 570 eV in LAK. The conductance per area, G, is averaged over the electrons' energies at 300 K, with the atoms at rest, and is summed over 536 inequivalent k-points in r²SCAN, which the program refined. With G₁ and G₂ the perfect crystals' ballistic conductances, the specific resistance is 1/G − (1/G₁ + 1/G₂)/2, a formula that takes the arriving electrons' directions to be randomised. 1 fΩ m² is 10⁻¹⁵ Ω m². Those sizes and methods are of the cell with 3.21 guests per nm². The clean boundary has the same cutoffs, in its own repeat.", "structure_found_by": "The clean boundary is flat, ordered and at 0 K. 1,665 trials on interatomic potentials, ranked by the learned potential PET-MAD, proposed its forms. r²SCAN relaxed the best in a periodic bicrystal, whose boundaries are about 12 Å apart, and this is the lowest that ended soundly, or the simplest that ties with it. It was then set between two perfect crystals at r²SCAN's lattice, which were held at the offset of that bicrystal's grains, and r²SCAN relaxed the 18 Å between them again, in a slab with about 7 Å or more of each. At 1.07 guests per nm², a learned potential proposed the guest's sites, r²SCAN relaxed 7 of them, and the lowest sound one was taken. Each denser cell starts from that site in a smaller repeat, with no new search, so it needn't be the lowest form at its coverage, and whether it would form wasn't calculated. Every cell was relaxed as a bicrystal with guests at one of its two boundaries, whose grains could part and slide, and then between perfect crystals as the clean one was. The guests are an ordered array, and not a random one. The dilute guest had no moment over 0.1 μB, so no cell has spin.", "tests": "On 15 ordered grain boundaries in 11 conductors, 25 Å of each crystal in the slab changed the resistance by at most 0.5%. Relaxing a region about 10 Å thicker around each of those boundaries changed its resistance by at most 2%. As a second code, SIESTA with TBtrans repeated 200 of our smaller ordered boundaries in PBEsol, on the same structures and by the same formula. Of those, 95 had a guest, and 183 were drawn at random. It gave no result on 2 more. Our DFT code's whole resistance differed from SIESTA's by a median 1.3%, and by at most 20%. In seven null tests, in which the guest was the host's own atom in a shaken supercell, the resistance came within 1.5% of the clean boundary's, and our margin for a real change is twice that. Without the refined run, what the guests add in the main method moved by a median 0.2% of the clean boundary's resistance, and by at most 3%, in 51 cells of 19 cases. A null test at copper's coherent twin was then 3.6% off, so without that run the margin is 7% at a boundary that reflects under a tenth.", "lab_check": "We found no usable measurement of what a known amount of an impurity adds to a boundary's resistance. On elemental metals' clean boundaries this method missed its lab check, as in earlier studies, since real polycrystals resisted up to several times as much.", "the_dilute_site": {"about": "In r²SCAN, PBEsol and RPBE, on r²SCAN's structures, scaled to each method's lattice, at a fixed length and at 0 K. A negative energy favours the boundary over the guest's lowest site in the bulk. In 20 tests, twice the area moved such an energy by about 0.04 eV on average (3 to 6% of the mean size), and by 0.2 eV at most. The lab check above isn't of these energies.", "sort": "in place of Ru", "distance_from_the_boundary's_plane_A": 0.56, "segregation_energy_eV": {"r²SCAN": -0.33, "PBEsol": -0.33, "RPBE": -0.28}}, "by_coverage": [{"guests_per_nm2": 1.07, "guests'_spacing_along_their_rows_and_between_those_A": [8.9, 10.5], "doubts": ["Some of these results are doubtful; see the notes after them."], "results": {"r²SCAN": {"specific_resistance_fOhm_m2": 0.786, "conductance_per_fOhm_m2": 0.692, "perfect_crystal's_ballistic_conductance_per_fOhm_m2": 1.52, "percent_of_channels_reflected": 54.4, "program's_estimate_of_the_k_sum's_error_in_the_conductance_percent": 0.9}, "PBEsol": {"specific_resistance_fOhm_m2": 0.784, "conductance_per_fOhm_m2": 0.6916, "perfect_crystal's_ballistic_conductance_per_fOhm_m2": 1.51, "percent_of_channels_reflected": 54.2, "program's_estimate_of_the_k_sum's_error_in_the_conductance_percent": 0.9}, "LAK": {"specific_resistance_fOhm_m2": 0.798, "conductance_per_fOhm_m2": 0.6867, "perfect_crystal's_ballistic_conductance_per_fOhm_m2": 1.52, "percent_of_channels_reflected": 54.8, "program's_estimate_of_the_k_sum's_error_in_the_conductance_percent": 0.9}}, "clean_boundary's_specific_resistance_fOhm_m2": {"r²SCAN": 0.767, "PBEsol": 0.767, "LAK": 0.778}, "added_resistance_fOhm_m2": {"r²SCAN": 0.019, "PBEsol": 0.017, "LAK": 0.02}, "added_as_percent_of_the_clean": {"r²SCAN": 2, "PBEsol": 2, "LAK": 3}, "agreement": "The change is within our margin of 3% in every method.", "in_r²SCAN": {"guest's_neighbours_within_1.25_times_its_shortest_bonds_A": {"Ru": [2.46, 2.54, 2.64, 2.68, 2.69, 2.72, 2.84, 2.91, 2.94, 3.04]}, "widening_over_the_clean_boundary_A": 0.02, "grains'_slide_from_the_start_A": 0.03, "largest_change_in_a_distance_under_3.5_A_from_the_start_A": 0.02, "guest's_Bader_charge_e": 0.87}, "notes_on_the_results": {"doubts": ["In r²SCAN and PBEsol and LAK this cell or the clean one lacks the second, refined self-consistent run, so their difference is less sure."]}}, {"guests_per_nm2": 3.21, "guests'_spacing_along_their_rows_and_between_those_A": [5.0, 6.2], "doubts": ["Some of these results are doubtful; see the notes after them."], "results": {"r²SCAN": {"specific_resistance_fOhm_m2": 0.834, "conductance_per_fOhm_m2": 0.6695, "perfect_crystal's_ballistic_conductance_per_fOhm_m2": 1.52, "percent_of_channels_reflected": 55.8, "program's_estimate_of_the_k_sum's_error_in_the_conductance_percent": 0.8}, "PBEsol": {"specific_resistance_fOhm_m2": 0.828, "conductance_per_fOhm_m2": 0.6705, "perfect_crystal's_ballistic_conductance_per_fOhm_m2": 1.51, "percent_of_channels_reflected": 55.5, "program's_estimate_of_the_k_sum's_error_in_the_conductance_percent": 0.7}, "LAK": {"specific_resistance_fOhm_m2": 0.849, "conductance_per_fOhm_m2": 0.6633, "perfect_crystal's_ballistic_conductance_per_fOhm_m2": 1.52, "percent_of_channels_reflected": 56.3, "program's_estimate_of_the_k_sum's_error_in_the_conductance_percent": 0.8}}, "clean_boundary's_specific_resistance_fOhm_m2": {"r²SCAN": 0.767, "PBEsol": 0.767, "LAK": 0.778}, "added_resistance_fOhm_m2": {"r²SCAN": 0.066, "PBEsol": 0.061, "LAK": 0.07}, "added_as_percent_of_the_clean": {"r²SCAN": 9, "PBEsol": 8, "LAK": 9}, "agreement": "All 3 methods with a value have it raise the resistance, by 8% to 9%.", "in_r²SCAN": {"guest's_neighbours_within_1.25_times_its_shortest_bonds_A": {"Ru": [2.46, 2.54, 2.64, 2.69, 2.7, 2.71, 2.85, 2.92, 2.97, 3.07]}, "widening_over_the_clean_boundary_A": 0.05, "grains'_slide_from_the_start_A": 0.1, "largest_change_in_a_distance_under_3.5_A_from_the_start_A": 0.06, "guest's_Bader_charge_e": 0.86}, "notes_on_the_results": {"doubts": ["In r²SCAN and PBEsol and LAK this cell or the clean one lacks the second, refined self-consistent run, so their difference is less sure."]}}], "the_boundary": {"about": "In r²SCAN, for the clean boundary in the periodic bicrystal. A bond joins atoms within 3.24 Å. An atom is disturbed if its neighbours lie, as a root mean square, over a tenth of the shortest bond from their places in either grain.", "lattice_constants_A": [2.704, 2.704, 4.262], "energy_J_m2": 1.965, "excess_volume_A3_per_A2": 0.3, "repeat's_area_A2": 31.1, "the_boundary's_plane_is": "no mirror or glide plane", "disturbed_atoms_per_nm2": 35.3, "net_bonds_missing_per_nm2": 22.5, "shortest_distances_A": {"bicrystal": {"Ru–Ru": 2.33}, "bulk": {"Ru–Ru": 2.64}}}, "structure_at_3.21_guests_per_nm2": {"guest's_place_among_the_atoms_between_counted_from_0": 20, "repeat_in_the_plane_A": [[5.0477, 0.0, 0.0], [-1.4262, 6.1701, 0.0]], "lower_crystal": {"fills_the_heights_below_A": 3.778, "vectors_A": [[5.0477, 0.0, 0.0], [-1.4262, 6.1701, 0.0], [1.4486, 2.1125, 0.8666]], "atoms_A": [["Ru", -0.528, 2.923, 6.017], ["Ru", -3.052, 2.627, 6.739]]}, "atoms_between_A": [["Ru", 1.27, 2.464, 4.139], ["Ru", 0.199, 4.871, 4.289], ["Ru", 2.723, 4.575, 5.012], ["Ru", 3.074, 0.808, 5.15], ["Ru", 0.548, 0.518, 5.869], ["Ru", -0.528, 2.926, 6.014], ["Ru", 1.998, 2.619, 6.727], ["Ru", 0.921, 5.036, 6.882], ["Ru", 3.446, 4.752, 7.632], ["Ru", 3.807, 0.981, 7.761], ["Ru", 1.277, 0.677, 8.474], ["Ru", 0.197, 3.101, 8.599], ["Ru", 2.747, 2.807, 9.291], ["Ru", 1.615, 5.179, 9.531], ["Ru", -0.917, 4.905, 10.262], ["Ru", 4.526, 1.123, 10.37], ["Ru", 2.012, 0.89, 11.003], ["Ru", 0.931, 3.22, 11.107], ["Ru", 3.372, 2.934, 11.892], ["Ru", 2.253, 5.454, 12.19], ["Mo", 0.921, 0.016, 13.022], ["Ru", 0.462, 3.685, 13.366], ["Ru", 4.089, 1.542, 14.073], ["Ru", 3.031, 3.956, 14.151], ["Ru", 1.541, 1.862, 14.91], ["Ru", 1.231, 5.633, 14.997], ["Ru", -1.308, 5.902, 15.744], ["Ru", -0.229, 3.515, 15.943], ["Ru", 2.307, 3.805, 16.64], ["Ru", 3.387, 1.401, 16.737], ["Ru", 0.867, 1.692, 17.475], ["Ru", 0.513, 5.46, 17.619], ["Ru", 3.035, 5.751, 18.342], ["Ru", 4.112, 3.337, 18.506], ["Ru", 1.585, 3.639, 19.23], ["Ru", 2.664, 1.229, 19.358], ["Ru", 0.139, 1.526, 20.09], ["Ru", -0.215, 5.287, 20.228], ["Ru", 2.311, 5.585, 20.948], ["Ru", 3.383, 3.177, 21.101]], "upper_crystal": {"fills_the_heights_above_A": 21.458, "vectors_A": [[-5.0477, 0.0, 0.0], [1.4262, -6.1701, 0.0], [-1.4486, -2.1125, 0.8666]], "atoms_A": [["Ru", 4.109, 3.34, 18.497], ["Ru", 6.633, 3.637, 19.22]]}}, "run_times": ["r²SCAN relaxation between two leads, in our DFT code (72 atoms): 11 s on one H200.", "r²SCAN relaxation of a bicrystal and its third vector, in our DFT code, 2 runs (168 atoms): 310 to 800 s each on 32 vCPUs (AMD EPYC 9755).", "r²SCAN relaxation between two leads, in our DFT code (216 atoms): 1,012 s on 32 vCPUs (AMD EPYC 9755).", "r²SCAN transmission in our DFT code, 2 runs (108 to 324 atoms): 90 to 392 s each on one H100.", "PBEsol transmission in our DFT code, 3 runs (108 to 324 atoms): 93 to 455 s each on one H100.", "LAK transmission in our DFT code, 2 runs (108 to 324 atoms): 109 to 578 s each on one H100.", "r²SCAN transmission in our DFT code (108 atoms): 1,850 s on 32 vCPUs (AMD EPYC 9755).", "LAK transmission in our DFT code (108 atoms): 2,725 s on 32 vCPUs (AMD EPYC 9755).", "r²SCAN relaxation of a bicrystal and its third vector, in our DFT code, 2 runs (56 atoms): 125 to 180 s each on 16 vCPUs (Intel Xeon 6975P-C).", "r²SCAN relaxation between two leads, in our DFT code (72 atoms): 14 s on one H100."]}